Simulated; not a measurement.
{"formula": "MnNb3O6", "space_group": "C2/m", "property": "electric field gradients and quadrupole couplings", "method": {"name": "r²SCAN+U (U = 1.7 eV on Mn)", "program": "dft", "known_error": "In our tests on 74 crystals, none a known magnet or with a U, 83 quadrupole couplings lay typically 10% from the measured ones, but small ones can be far off, and in four salts with nearly degenerate d orbitals Fe's Mössbauer splittings were mostly 1.6 to 3 times too large."}, "notes": ["The gradients are for atoms at rest. Vzz is the tensor's principal value of largest size. A coupling is the size of eQVzz/h, for the isotope's tabulated quadrupole moment Q (Stone, IAEA, INDC(NDS)-0833, 2021). A site's number counts its element's sites in the structure's order.", "The gradients are those of the magnetic state, whose order, uneven filling of the orbitals or slight distortion can give a site a gradient or an asymmetry that the structure's symmetry forbids. Where it makes a site's atoms differ, the largest is given. An NQR line leaves out the hyperfine field of that order, which would split it.", "The remaining notes are on the crystal's structure and ground state.", "In our tests on oxides of divalent Mn or Ni, the gap in r²SCAN with a U was mostly too narrow, by up to 1.8 eV.", "r²SCAN+U can choose the wrong magnetic order, or give one to a crystal that really has none."], "caution": "The crystal's structure or ground state is in some doubt; see the notes after the results.", "values": {"sites": {"Mn": {"Vzz_1e21_V_per_m2": 6.16, "asymmetry": 0.06, "isotope": "55Mn", "quadrupole_coupling_size_MHz": 49.2, "highest_NQR_line_MHz": 14.7}, "Nb1": {"Vzz_1e21_V_per_m2": 9.81, "asymmetry": 0.55, "Vzz_axis": "along c", "isotope": "93Nb", "quadrupole_coupling_size_MHz": 75.9, "highest_NQR_line_MHz": 12.3}, "Nb2": {"Vzz_1e21_V_per_m2": 3.94, "asymmetry": 0.49, "Vzz_axis": "at 73° to its shortest bond (to O)", "isotope": "93Nb", "quadrupole_coupling_size_MHz": 30.5, "highest_NQR_line_MHz": 4.98}, "O1": {"Vzz_1e21_V_per_m2": -0.53, "asymmetry": 0.01, "isotope": "17O", "quadrupole_coupling_size_MHz": 0.327, "highest_NQR_line_MHz": 0.098}, "O2": {"Vzz_1e21_V_per_m2": 1.19, "asymmetry": 0.56, "isotope": "17O", "quadrupole_coupling_size_MHz": 0.739, "highest_NQR_line_MHz": 0.21}, "O3": {"Vzz_1e21_V_per_m2": -2.28, "asymmetry": 0.44, "isotope": "17O", "quadrupole_coupling_size_MHz": 1.41, "highest_NQR_line_MHz": 0.408}, "O4": {"Vzz_1e21_V_per_m2": -2.08, "asymmetry": 0.5, "isotope": "17O", "quadrupole_coupling_size_MHz": 1.29, "highest_NQR_line_MHz": 0.37}}}, "structure": {"cell": {"a": 9.661, "b": 10.153, "c": 6.562, "beta": 132.7}, "sites": [["Mn", "4i", 0.0187, 0, 0.2667], ["Nb", "4i", 0.4994, 0, 0.1965], ["Nb", "8j", 0.2219, 0.276, 0.2205], ["O", "4g", 0, 0.1497, 0], ["O", "4h", 0, 0.1464, 0.5], ["O", "8j", 0.1922, 0.3639, 0.9158], ["O", "8j", 0.198, 0.3663, 0.4728]], "relaxed_in": "r²SCAN+U (U = 1.7 eV on Mn)", "starting_structure": "a measured one from the Crystallography Open Database"}, "ground_state": {"method": "r²SCAN+U", "program": "dft", "energy_above_hull_meV_per_atom": 21, "magnetic_order": "antiferromagnetic"}, "notes_on_the_results": {"notes": ["By Löwdin's projections, Nb1's d orbitals hold 3.66 electrons, and dxy + dx²−y² − (dxz + dyz)/2 − dz² is −0.63, with z along the axis of Vzz; Nb2's d orbitals hold 3.34 electrons, and dxy + dx²−y² − (dxz + dyz)/2 − dz² is −0.12, with z along the axis of Vzz. These counts move charge from anions to cations, so they compare only between sites with like neighbours, and to about 0.03 electron. A positive imbalance makes Vzz more positive, but uneven p orbitals, which aren't counted, often outweigh it.", "The remaining notes are on the crystal's structure and ground state.", "The crystal's relaxation began in space group Immm with 20 atoms in the primitive cell, and didn't keep that symmetry.", "The electrons with a U may settle in several states, and this is the lowest that a search found in this cell."]}, "run_times": {"this_property": ["r²SCAN+U single point with electric field gradients (40 atoms, 192 k-points, spin-polarised): 61 s on 16 vCPUs (AMD EPYC).", "r²SCAN+U single point (40 atoms, 192 k-points, spin-polarised): 1.7 min on 16 vCPUs (AMD EPYC).", "Together these used 44 vCPU-minutes."]}}